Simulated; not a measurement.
{"step": "SiHF3* → SiHF2* + F*", "face": "tetragonal WSi₂(112)", "about": "Part of a network of reactions for the thermal atomic layer deposition of WSi2 on itself. The slab was cut from the crystal at rev-vdW-DF2's lattice (a = 3.226, c = 7.858 Å), and is 8.4 Å thick, with its lowest 57% of atoms held and Si outermost. In rev-vdW-DF2 it had the lowest surface energy of 19 endings of 9 low-index faces that aren't polar, each in its smallest cell, at chemical potentials midway between those of the film's equilibria with its two neighbouring solids. In rev-vdW-DF2's tests of this slab with Cl, CO and an adatom, a finer k-mesh than the energies' moved an energy of adsorption by up to 0.005 eV (0.3%), a wider cell (where the site was the same) by 0.04 eV (2.4%), and more held layers by 0.09 eV (5.5%), where the percentages are of those energies' mean size. Its outer atoms shift off their symmetric places, in patterns that lie within 0.02 eV a cell of one another. The film is taken to be this form of the crystal, though it may grow in another, or be amorphous.", "method": "Plane-wave PAW DFT in our DFT code. rev-vdW-DF2 made the structures and vibrations, from starts that learned potentials proposed, and r²SCAN+rVV10, optB88-vdW and RPBE are single points on those structures. optB88-vdW is close kin to rev-vdW-DF2, so their agreement shows little, and RPBE has no dispersion, so it binds large fragments too weakly. A star marks what is adsorbed. Each fragment is alone in its cell on a clean face, where a film that grows is crowded and rough. Energies are electronic, with no zero-point energy unless they say so. The slab is W24Si60, with its lowest 48 atoms held, in a cell of 1.24 nm² by 27.5 Å, with a dipole correction. Its k-mesh is 2×2 shifted for structures and 3×3 for energies, which are extrapolated from a Gaussian smearing of 0.2 eV. Each energy had a search for lower electronic states. rev-vdW-DF2's also tested for a magnet, and the other methods have spin only where it found one. Wavenumbers are with the slab held still, so by the reduced mass the stretch of a bond to one of its atoms is too low, by up to about half where that atom is much the lighter. Reactants and products are each at their lowest found, and apart, from runs that aren't among those timed here. For a metal complex that any cycle doses, a whole silane, H2, O2, O3 and N2O, that is only among the forms in which it lands from the gas. Free molecules and solids were relaxed in rev-vdW-DF2 too, in cells and meshes of their own, and each method has one cutoff for them and the slab. Atoms count as bonded within 1.22 times the sum of their covalent radii plus 0.1 Å, and hollows of different stacking aren't told apart.", "search": "The learned potential PET-MAD began 18 scans and 40 guesses with the bonds half made, and refined the lowest, which it also tried at 24 other places. Another learned potential climbed from 32 copies of the lowest tops. DFT tried 2 of the lowest paths, and a lower one may exist. Moves between sites and conformers are taken to be faster than the step. One calculator jumped between all these structures, which is the likely cause of any warning on its trajectory's energy.", "known_errors": ["Against 15 barriers of small molecules on Ru, Rh, Ir and NiAl, derived from measurements (three are those of functionals that match molecular beams, one of them RPBE), the mean absolute error was 0.41 eV (46% of the mean size) in rev-vdW-DF2, 0.50 (55%) in r²SCAN+rVV10, 0.35 (39%) in optB88-vdW and 0.16 (18%) in RPBE. On average rev-vdW-DF2 put the 7 from the gas 0.56 eV (77%) too low, the 5 splittings on the surface 0.29 eV (31%) too low and the 3 recombinations 0.28 eV (22%) too high. In rev-vdW-DF2, 29 differences between them of over 0.2 eV (0.87 on average) were 58% off, and 86% had the right sign. So rev-vdW-DF2 missed our pass mark (0.2 eV and 25%, with differences under 50% off and 85% right in sign). RPBE met it. Trends between faces are barely tested. No measured case had a halogen, a precursor or a large ligand, or was on Mo or a silicide.", "A random 162 steps were searched again on PET-MAD alone, about three times as hard and from another seed. In rev-vdW-DF2 its top was over 0.1 eV lower (about 14% of a typical barrier) in 24, and that much higher in 11. Only 10 of the lower ones were converged saddles that lead to the products, and those were at most 0.5 eV lower.", "As a test of the program alone, VASP made r²SCAN+rVV10 single points on the same structures for 1099 steps of smaller fragments without spin. Its barriers differed from our DFT code's by a mean 0.004 eV (0.6% of their mean size), and by at most 0.03."], "outcome": "The top is a saddle that was converged on DFT's forces, with a negative curvature along its mode. DFT relaxations from its two sides gave the structures before and after it. Those could stop at 0.05 eV/Å, so either may be a shelf and no true minimum.", "top_above_the_reactants_eV": {"rev-vdW-DF2": 0.78, "r²SCAN+rVV10": 0.79, "optB88-vdW": 0.83, "RPBE": 1.05, "range": "0.27 eV, 31% of their mean size (0.05 eV without RPBE)"}, "top_above_the_free_molecule_eV": {"rev-vdW-DF2": 0.55, "r²SCAN+rVV10": 0.53, "optB88-vdW": 0.54, "RPBE": 1.15, "range": "0.62 eV, 90% of their mean size (0.02 eV without RPBE)", "signs": "agree"}, "reaction_energy_eV": {"rev-vdW-DF2": -0.88, "r²SCAN+rVV10": -0.99, "optB88-vdW": -0.88, "RPBE": -0.87, "range": "0.12 eV, 13% of their mean size (0.11 eV without RPBE)", "signs": "agree"}, "rates": {"about": "By transition-state theory, at kT/h over the highest in free energy of the top and the two sides, with no tunnelling, diffusion or count of equivalent paths. Where two fragments meet, a constant is per site, and is to be multiplied by both coverages. The adsorbate's atoms vibrate harmonically on a rigid slab, with imaginary modes and those under 50 cm⁻¹ raised to that, which understates the entropy of what is loosely bound.", "°C": [200, 300, 400], "forward": {"rev-vdW-DF2_zero_point_change_to_the_top_eV": -0.04, "rev-vdW-DF2_prefactor_over_the_top_at_300_°C_per_s": "2.3e+11", "log10_rate_constant_per_s": {"rev-vdW-DF2": [3.5, 4.9, 5.9], "r²SCAN+rVV10": [3.4, 4.8, 5.8], "optB88-vdW": [2.9, 4.4, 5.5], "RPBE": [0.6, 2.5, 3.8], "range": [2.9, 2.4, 2.1], "range_without_RPBE": [0.6, 0.5, 0.4]}}, "backward": {"rev-vdW-DF2_zero_point_change_to_the_top_eV": -0.01, "rev-vdW-DF2_prefactor_over_the_top_at_300_°C_per_s": "1.7e+12", "log10_rate_constant_per_s": {"rev-vdW-DF2": [-5.3, -2.3, -0.1], "r²SCAN+rVV10": [-6.7, -3.4, -1.0], "optB88-vdW": [-5.9, -2.7, -0.5], "RPBE": [-8.1, -4.6, -2.1], "range": [2.8, 2.3, 2.0], "range_without_RPBE": [1.4, 1.1, 0.9]}}, "from_the_gas": {"about": "Of an ideal gas that is trapped at every collision, and then either leaves or takes this step, on 15 sites a nm².", "collisions_per_site_and_s_at_10_Pa": [8700.0, 7900.0, 7300.0], "log10_chance_per_collision": {"rev-vdW-DF2": [-9.7, -8.5, -7.6], "r²SCAN+rVV10": [-9.4, -8.3, -7.5], "optB88-vdW": [-9.6, -8.4, -7.6], "RPBE": [-16.0, -13.7, -12.1], "range": [6.6, 5.4, 4.6], "range_without_RPBE": [0.3, 0.2, 0.1]}}}, "in_rev-vdW-DF2": {"apart": {"SiHF3*": "no bond to the slab", "F*": "F to 1 Si", "SiHF2*": "Si to 1 Si"}, "along_the_path": {"before": {"eV_against_the_top_on_the_structures_mesh": -0.8, "parting_F1–Si2_Å": 1.59, "bonded": "no bond to the slab"}, "top": {"eV_against_the_top_on_the_structures_mesh": 0.0, "parting_F1–Si2_Å": 1.79, "bonded": "F to 1 Si; Si to 1 Si"}, "after": {"eV_against_the_top_on_the_structures_mesh": -0.86, "parting_F1–Si2_Å": 3.59, "bonded": "F to 1 Si; Si to 1 Si"}}, "at_the_top": {"bonds_to_the_slab_Å": {"F1–Si(s)": [1.93], "Si2–Si(s)": [2.75]}, "own_bonds_Å": {"F1–Si2": 1.79, "Si2–H3": 1.5, "Si2–F4": 1.6, "Si2–F5": 1.6}, "bader_charge_e": -0.38, "bader_charges_e": {"F1": -0.9, "Si2": 2.82, "H3": -0.6, "F4": -0.85, "F5": -0.85}, "work_function_eV": {"clean": 4.63, "with_it": 5.0}, "largest_move_of_a_slab_atom_Å": 0.16, "wavenumbers_cm-1": "131i 33 59 79 85 200 263 295 384 428 724 760 835 898 2050", "structure_Å": "F1 0.00 0.00 1.74; Si2 -1.75 -0.08 2.10; H3 -3.17 -0.34 1.69; F4 -1.50 -1.33 3.07; F5 -1.76 1.27 2.95; Si(s) 0.73 -0.08 -0.05; Si(s) -1.98 0.84 -0.48"}}, "notes": ["SiHF3* is taken as it lands from the gas, with no full bond from its Si to the slab. A form with one may be much lower, and may be the one in which it lands on another face."], "run_times": ["a search for a fragment's poses with the learned potential PET-MAD (89 atoms): 733 s on 16 vCPUs (AMD EPYC).", "a search for a step's saddles with the learned potential PET-MAD (89 atoms): 1,692 s on 16 vCPUs (AMD EPYC).", "rev-vdW-DF2 search for a saddle and its ends in our DFT code, with the learned potential PET-MAD choosing the steps (89 atoms): 1,537 s on 16 vCPUs (AMD EPYC).", "rev-vdW-DF2 relaxation of a slab in our DFT code (84 atoms): 26 s on 16 vCPUs (AMD EPYC).", "rev-vdW-DF2 single point on a slab in our DFT code, with a search for lower electronic states, 3 runs (84 to 89 atoms): 15 to 298 s each on 16 vCPUs (AMD EPYC).", "r²SCAN+rVV10 single point on a slab in our DFT code, with a search for lower electronic states, 2 runs (84 to 89 atoms): 90 to 180 s each on 16 vCPUs (AMD EPYC).", "optB88-vdW single point on a slab in our DFT code, with a search for lower electronic states, 2 runs (84 to 89 atoms): 30 to 61 s each on 16 vCPUs (AMD EPYC).", "RPBE single point on a slab in our DFT code, with a search for lower electronic states, 2 runs (84 to 89 atoms): 39 to 55 s each on 16 vCPUs (AMD EPYC, Intel Xeon).", "searches for saddles and their ends with a learned potential, and not DFT (89 atoms): 17 s on one shared H100.", "rev-vdW-DF2 force constants of an adsorbate by finite differences in our DFT code (89 atoms): 627 s on 16 vCPUs (AMD EPYC)."]}